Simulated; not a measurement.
{"formula": "Mg2GeO4", "space_group": "Pnma", "property": "point defect", "of": {"defect": "interstitial Mg"}, "method": {"name": "HSE06 supercell at one k-point, with the atoms held where r²SCAN left them after a search in PBEsol, and corrected for its size", "program": "VASP 6.6.1, with our DFT code for the band gap and the permittivities, and pydefect 0.10.1 for the correction", "known_error": "This sort of defect wasn't checked systematically, but donors' levels deeper than 0.1 eV were 0.3 eV from measured ones on average, and anion vacancies' 0.5 eV."}, "notes": ["Charges from +2 to 0 were calculated, in a supercell of 112 atoms whose images lie 11.5 Å apart. There, at one mean-value k-point, away from Γ, VASP relaxed seven defect structures with PBEsol, and then, with r²SCAN, the best at each charge that the defect held. A relaxation stops, often at its first step in the second functional, once it is predicted to gain under 4 meV more in the first or 8 meV in the second, and that gain is counted. One that runs out of steps may have up to 50 meV left. The size correction (after Kumagai and Oba) uses a static permittivity of 7.4 to 7.7 by axis.", "Only its likeliest places were calculated, so a lower one may have been missed. Only the nearest neighbours are listed, so longer bonds may be left out.", "The remaining notes are on the crystal's structure and ground state.", "A real form can lie above another if it is made at high pressure or temperature. DFT can also misrank two forms, as r²SCAN puts rutile above anatase, and hcp Co above bcc.", "The gap in r²SCAN is typically 20 to 30% too narrow, by our tests."], "caution": "Some of these results are doubtful; see the notes after them.", "values": {"host_band_gap_eV": 5.47, "stable_charges": [2, 0], "further_charges_may_be_stable": true, "transition_levels": [{"charges": "+2/0", "above_valence_band_eV": 4.52, "below_conduction_band_eV": 0.95}]}, "structure": {"cell": {"a": 10.292, "b": 6.023, "c": 4.913}, "sites": [["Mg", "4a", 0, 0, 0], ["Mg", "4c", 0.2243, 0.25, 0.4928], ["Ge", "4c", 0.4053, 0.25, 0.9356], ["O", "4c", 0.06, 0.25, 0.7292], ["O", "4c", 0.4082, 0.25, 0.2883], ["O", "8d", 0.1647, 0.521, 0.2661]], "relaxed_in": "r²SCAN", "starting_structure": "a calculated one from the Materials Project"}, "ground_state": {"method": "r²SCAN", "program": "our DFT code", "energy_above_hull_meV_per_atom": 18, "magnetic_order": "none"}, "notes_on_the_results": {"notes": ["VASP then ran HSE06 on three of the defect's structures and on the perfect cell, with the atoms held. Those are the states that were stable in r²SCAN or might become so, and the hybrid hasn't tested any other charge. The valence-band top is the perfect cell's highest level, moved by r²SCAN's step from its k-point to the true top, and the gap of 5.5 eV is HSE06's by our DFT code.", "As the Fermi level rises through the gap, the defect's charge goes from +2 to 0. (+2/0) lies 4.52 eV above the valence-band top and 0.95 eV below the conduction-band bottom. It takes more than one electron at once, but there the charge +1 lies 0.03 eV higher, so near that a negative U isn't shown. No negative state was found to be stable in the gap.", "Counting from the valence-band top, the study from r²SCAN's energies, in the same gap, has (+2/+1) at 4.42 eV; (+1/0) at 4.52 eV.", "At a charge of +2, it has 4 O at 1.88 to 2.04 Å, and one Mg atom has moved 1.4 Å away from it. At a charge of 0, it has 6 O at 2.05 to 2.12 Å.", "No run was made at a negative charge, since the search stops where PBEsol shows no level of the defect's own for more electrons, so such a state isn't ruled out.", "HSE06 often makes so wide a gap too narrow, by a few tenths of an eV or, in the widest, by over 2 eV, so levels may lie further from one edge or both than is given, and one just inside the true gap may be missed.", "The remaining notes are on the crystal's structure and ground state.", "The crystal lies 18 meV per atom above another structure of this formula, a measured one (COD 9010486) in space group Fd-3m."]}, "run_times": {"this_property": ["Our DFT code, r²SCAN single point (28 atoms, 36 k-points): 12 s on 4 vCPUs (AMD EPYC).", "Our DFT code, HSE06 single point (28 atoms, 16 k-points): 42 s on 16 vCPUs (AMD EPYC).", "Our DFT code, r²SCAN single point with band energies (28 atoms, 64 k-points, bands at 4 k-points): 22 s on 4 vCPUs (AMD EPYC).", "Our DFT code, r²SCAN DFPT Γ-point phonons, permittivity and Born charges with their ground state (28 atoms, 36 k-points, further k-points of its own for the field's response): 74 s on 16 vCPUs (AMD EPYC).", "pydefect, finite-size charge corrections, 9 runs: 2 to 3 s each on 4 vCPUs, summing to 22 s.", "Its runs, timed or not, include those on the perfect crystal, and the semilocal search for the defect's structures."]}}